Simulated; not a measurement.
{"formula": "MnCoIr2", "space_group": "I-4m2", "property": "plasma frequency and Fermi velocity", "method": {"name": "r²SCAN", "program": "The DFT code and BoltzTraP2 26.3.1", "known_error": "In our tests on 28 metals, its plasma frequencies missed the measured ones by 13% in the median and were mostly too high, most of all in the magnets Fe and FeSn, at 1.7 and 2.6 times the measured."}, "notes": ["BoltzTraP2 interpolated the bands from 847 irreducible k-points. The sums over the Fermi surface are at 300 K, without spin–orbit coupling. The plasma frequency is Drude's, unscreened. All electrons are taken to have one mean free path λ, which isn't calculated. Correlations that make electrons heavier are left out.", "These are the figures of the magnetic order that is given, and can change much with that order.", "The remaining notes are on the crystal's structure and ground state.", "r²SCAN puts the magnetic metals Cr, Fe and Co too low in energy beside many of their compounds, so one that has been made can seem unstable, most of all where that element is among its competing phases.", "A non-collinear magnetic order, of which none was calculated, may be lower.", "r²SCAN can give a metal moments that are too large, or that the real one lacks, and can choose the wrong order."], "caution": "The crystal's structure or ground state is in some doubt; see the notes after the results.", "structure": {"cell": {"a": 3.701, "c": 7.702}, "sites": [["Mn", "2a", 0, 0, 0], ["Co", "2c", 0, 0.5, 0.25], ["Ir", "2b", 0, 0, 0.5], ["Ir", "2d", 0, 0.5, 0.75]], "relaxed_in": "r²SCAN", "starting_structure": "a calculated one from the Alexandria database"}, "values": {"plasma_frequency_eV": 3.34, "rms_fermi_velocity_1e5_m_per_s": 2.38, "resistivity_times_mean_free_path_1e-16_ohm_m2": 11.8, "lowest_plasma_frequency_eV": 2.48, "highest_plasma_frequency_eV": 3.7, "resistivity_times_mean_free_path_along_best_axis_1e-16_ohm_m2": 10.0, "resistivity_times_mean_free_path_along_worst_axis_1e-16_ohm_m2": 17.8}, "ground_state": {"method": "r²SCAN", "program": "dft", "energy_above_hull_meV_per_atom": 119, "magnetic_order": "antiferromagnetic"}, "notes_on_the_results": {"notes": ["The plasma frequency is 3.70 eV in the ab plane and 2.48 along c, with a root mean square of 3.34. On their own k-mesh, these sums have 0.99 states per eV and atom at the Fermi level.", "The resistivity times λ is 10.0 × 10⁻¹⁶ Ω m² in the ab plane and 17.8 along c, with a harmonic mean of 11.8.", "The remaining notes are on the crystal's structure and ground state.", "In its magnetic order, a distortion strains the crystal by up to 2.2% and shifts atoms by up to 0.03 Å, which is averaged out in the structure that is given."]}, "run_times": {"this_property": ["r²SCAN single point with band energies, 6 runs (8 atoms, 880 k-points, spin-polarised): from 32 s (bands at 132 k-points) to 64 s (bands at 320 k-points) on 16 vCPUs (Intel Xeon), summing to 4.6 min.", "BoltzTraP2, band interpolation and Boltzmann transport, 3 runs (8 atoms, 18 bands): from 6 s (132 irreducible k-points) to 11 s (847 irreducible k-points) on 4 vCPUs (AMD EPYC), summing to 24 s.", "Together these used 75 vCPU-minutes."]}}